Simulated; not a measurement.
{"formula": "CuIn2F8", "space_group": "C2/m", "property": "a calculation that gave no result", "of": {"calculation": "magnetocrystalline anisotropy", "settings": {"functional": "r2SCAN", "self-consistent": false}}, "method": {"name": "magnetocrystalline anisotropy, for the crystal as relaxed in r²SCAN+U (U = 3 eV on Cu)", "program": "dft"}, "notes": ["The remaining notes are on the crystal's structure and ground state.", "In our tests on five chlorides and bromides, the gap in r²SCAN with a U was up to 1.5 eV too narrow. We have tested no fluoride, whose gap may be several eV too narrow.", "r²SCAN+U can choose the wrong magnetic order, or give one to a crystal that really has none."], "structure": {"cell": {"a": 8.78, "b": 6.645, "c": 4.91, "beta": 104.29}, "sites": [["Cu", "2a", 0, 0, 0], ["In", "4i", 0.3196, 0, 0.5717], ["F", "4i", 0.1433, 0, 0.7802], ["F", "4i", 0.4343, 0, 0.2398], ["F", "8j", 0.1496, 0.1959, 0.2831]], "relaxed_in": "r²SCAN+U (U = 3 eV on Cu)", "starting_structure": "a calculated one from the Alexandria database"}, "ground_state": {"method": "r²SCAN+U", "program": "dft", "energy_above_hull_meV_per_atom": 26, "magnetic_order": "antiferromagnetic"}, "notes_on_the_results": {"notes": ["The anisotropy is not settled, since second variation couldn't be solved, and self-consistent runs alone aren't made for an order of so low a symmetry. The finest k-mesh has 36 points, with a smearing of 0.05 eV."]}, "run_times": {"this_calculation": ["r²SCAN single point with force-theorem magnetic anisotropy, stopped by an error (22 atoms, 36 k-points, spin-polarised): 30 s on 16 vCPUs (Intel Xeon).", "r²SCAN single point (22 atoms, 36 k-points, spin-polarised): 35 s on 4 vCPUs (Intel Xeon).", "pymatgen, Ewald sums of magnetic dipoles: 1 s on 4 vCPUs (Intel Xeon).", "Together these used 10 vCPU-minutes."]}}